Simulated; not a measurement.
{"formula": "CaMg8Al4", "space_group": "I4/mmm", "property": "relaxed structure and formation energy", "method": {"name": "r²SCAN", "program": "dft", "known_error": "On alloys and other crystals with few anions or none in our tests, it missed measured formation enthalpies by 0.05 eV per atom and volumes by 1.5% on average. Its competing phases and elements may have used any of our builds. Put on one zero, their energies agreed within 0.13 meV per atom in nine of ten, but about one magnetic run in fifty ended in another state."}, "notes": ["A learned potential took the relaxation's first steps, and DFT finished it. No distortion of lower symmetry was looked for, except any that an order of spins or orbitals brings, so the crystal may be unstable against one.", "The hull is built from a list of measured and predicted phases of these elements, in the same method. Most of those were relaxed by a learned potential and then loosely by DFT, which in a few left the potential's cell as it was.", "The states at the Fermi level are averaged over about 0.1 eV.", "A label such as Mg1 counts that element's sites, in the structure's order.", "The formation energy is relative to fcc Ca, hcp Mg and fcc Al.", "Our list of phases has no other structure of this formula, so none was compared."], "values": {"formation_energy_eV_per_atom": -0.069, "energy_above_hull_meV_per_atom": 22, "cohesive_energy_eV_per_atom": 2.39, "band_gap_eV": 0.0, "states_at_fermi_level_per_eV_per_atom": 0.4, "unenhanced_sommerfeld_coefficient_mJ_per_K2_per_mol_of_atoms": 0.94, "density_g_per_cm3": 2.03, "volume_Å3_per_atom": 21.5, "magnetic_order": "none", "dimensions_of_bonding": 3, "is_polar": false, "nearest_neighbours_Å": {"Al–Al": 2.82, "Mg–Al": 2.88, "Mg–Mg": 2.96, "Ca–Mg": 3.49}, "neighbours": {"Ca": "12 Mg (4 at 3.49 and 8 at 3.54 Å) and 8 Al at 3.79 Å", "Mg1": "9 Mg at 2.96 to 3.51 Å, 4 Al at 3.03 Å and 1 Ca at 3.49 Å", "Mg2": "4 Al at 2.88 Å, 6 Mg (2 at 3.03, 2 at 3.13 and 2 at 3.19 Å) and 2 Ca at 3.54 Å [distorted icosahedron]", "Al": "2 Al at 2.82 Å, 8 Mg (4 at 2.88 and 4 at 3.03 Å) and 2 Ca at 3.79 Å [icosahedron]"}, "lowest_mixture_of_other_formulas": [{"formula": "Mg3Al2", "space_group": "P4_132", "share_of_atoms": 0.385, "formation_energy_eV_per_atom": -0.018, "structure_is_from": "OQMD"}, {"formula": "Mg", "share_of_atoms": 0.385}, {"formula": "CaAl2", "space_group": "Fd-3m", "share_of_atoms": 0.231, "formation_energy_eV_per_atom": -0.363, "structure_is_from": "the Materials Project"}], "energy_above_that_mixture_meV_per_atom": 22}, "structure": {"cell": {"a": 9.952, "c": 5.643}, "sites": [["Ca", "2a", 0, 0, 0], ["Mg", "8i", 0.3512, 0, 0], ["Mg", "8j", 0.2844, 0.5, 0], ["Al", "8f", 0.25, 0.25, 0.25]], "relaxed_in": "r²SCAN", "before_relaxation": {"source": "a calculated one from the Alexandria database", "space_group": "I4/mmm", "cell": {"a": 10.026, "c": 5.655}, "sites": [["Ca", "2a", 0, 0, 0], ["Mg", "8i", 0.3505, 0, 0], ["Mg", "8j", 0.2853, 0.5, 0], ["Al", "8f", 0.25, 0.25, 0.25]]}}, "notes_on_the_results": {"notes": ["The relaxed crystal is itself among the listed phases, one from Alexandria.", "No moments survive from a start with parallel spins."]}, "run_times": {"relaxation_and_ground_state": ["The learned potential PET-MAD, first guess at the structure, which DFT may not use (13 atoms): 10 s on 4 vCPUs (AMD EPYC).", "r²SCAN single point, 4 runs (13 atoms): from 6 s (160 k-points, light settings) to 17 s (320 k-points) on 4 vCPUs (AMD EPYC), summing to 48 s.", "r²SCAN relaxation (13 atoms, 160 k-points, 5 steps): 10 s on 16 vCPUs (AMD EPYC).", "r²SCAN single point with band energies (13 atoms, 160 k-points, bands at 84 k-points): 10 s on 16 vCPUs (AMD EPYC).", "Together these used 9.2 vCPU-minutes."]}}